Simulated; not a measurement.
{"formula": "BaMgF4", "space_group": "Cmc2_1", "property": "the elastic constants, and the bulk, shear and Young's moduli", "method": {"name": "small strains, starting from the crystal as relaxed in revTPSS", "program": "VASP 6.6.1", "run_in": "revTPSS", "as_run": ["VASP strained the relaxed crystal, in revTPSS."], "in_general": "The cell is strained slightly along each independent direction, its atoms are relaxed, and the elastic constants are read from the stresses, in the ground state's own method and magnetic order. The moduli are Hill's means for a dense polycrystal at 0 K. They say how a perfect crystal gives at first, and nothing of when it yields or breaks. Our DFT code, VASP or ABINIT gives the forces and stresses, and our own scripts fit the constants to them. Outside our DFT code they also relax the atoms, and they correct VASP's stress for its cutoff."}, "notes": ["VASP strained the relaxed crystal, in revTPSS."], "caution": "Some of these results are doubtful; see the notes after them.", "values": {"bulk_modulus_in_GPa": null, "shear_modulus_in_GPa": null, "Young's_modulus_in_GPa": null}, "structure": {"cell": {"a": 4.123, "b": 14.668, "c": 5.862}, "sites": [["Ba", "4a", 0, 0.1497, 0], ["Mg", "4a", 0, 0.4155, 0.0424], ["F", "4a", 0, 0.0787, 0.556], ["F", "4a", 0, 0.3037, 0.2336], ["F", "4a", 0, 0.3367, 0.7736], ["F", "4a", 0, 0.4727, 0.3583]], "relaxed_in": "revTPSS", "starting_structure": "a measured one from the Crystallography Open Database"}, "notes_on_the_results": {"notes": ["Stiffness: no reliable result. Two cells with opposite strains lie on average 0.11 meV per atom lower than they would if their stress were linear in the strain, so the stresses give no reliable elastic constants. That happens where the atoms are about to shift off their places, and any strain of that kind tips them.", "A linear fit to the stresses all the same gives, in GPa, C₁₁ = 138, C₁₂ = 33.3, C₁₃ = 63.2, C₂₂ = 72.0, C₂₃ = 27.2, C₃₃ = 93.5, C₄₄ = 22.3, C₅₅ = 52.4, C₆₆ = 30.7 (atoms relaxed under strains of about 1%, x along a and y in the plane of a and b). Hill's mean of those gives a bulk modulus of 57.1 GPa and a shear modulus of 31.2 GPa. These numbers may be far off, and don't count as results."]}, "run_times": {"this_calculation": ["The learned potential PET-OMat, finite-difference Hessian to precondition DFT's relaxation, 7 runs (12 atoms): 10 to 13 s each on 4 vCPUs (AMD EPYC), summing to 84 s.", "VASP, revTPSS relaxation in a fixed cell for the elastic constants, 7 runs (12 atoms, 135 k-points): from 2.0 min (2 steps) to 7.3 min (4 steps) on 16 vCPUs, summing to 41 min.", "Together these used 11 vCPU-hours."]}}